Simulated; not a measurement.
{"formula": "CaIn2Bi3", "space_group": "C2/c", "property": "electric field gradients and quadrupole couplings", "method": {"name": "r²SCAN+rVV10", "program": "dft", "known_error": "In our tests on 74 crystals, 83 quadrupole couplings of various elements lay typically 10% from the measured ones, and within 25% four times in five, though small ones can be far off."}, "notes": ["The gradients are for atoms at rest. Vzz is the tensor's principal value of largest size. A coupling is the size of eQVzz/h, for the isotope's tabulated quadrupole moment Q (Stone, IAEA, INDC(NDS)-0833, 2021, and for Bi arXiv:2503.19488). A site's number counts its element's sites in the structure's order. The gradients are calculated with harder PAW data than usual, which can change the gradients at elements other than Bi by about a tenth.", "Spin–orbit coupling is left out, which can move the gradients at and beside In and Bi. In our tests it moved some heavy elements' by next to nothing, and Bi's in Bi₂Se₃ by over half."], "caution": "Some of these results are doubtful; see the notes after them.", "values": {"sites": {"Ca": {"Vzz_1e21_V_per_m2": -1.04, "asymmetry": 0.78, "isotope": "43Ca", "quadrupole_coupling_size_MHz": 1.02, "highest_NQR_line_MHz": 0.205}, "In": {"Vzz_1e21_V_per_m2": 2.89, "asymmetry": 0.64, "isotope": "115In", "quadrupole_coupling_size_MHz": 53.9, "highest_NQR_line_MHz": 8.67}, "Bi1": {"Vzz_1e21_V_per_m2": 74.1, "asymmetry": 0.04, "Vzz_axis": "at 90° to its shortest bond (to Ca)", "isotope": "209Bi", "quadrupole_coupling_size_MHz": 757, "highest_NQR_line_MHz": 126}, "Bi2": {"Vzz_1e21_V_per_m2": 31.0, "asymmetry": 0.19, "Vzz_axis": "at 67° to its shortest bond (to In)", "isotope": "209Bi", "quadrupole_coupling_size_MHz": 317, "highest_NQR_line_MHz": 52.6}}}, "structure": {"cell": {"a": 16.62, "b": 6.413, "c": 6.681, "beta": 101.37}, "sites": [["Ca", "4e", 0, 0.2085, 0.25], ["In", "8f", 0.1611, 0.4948, 0.0789], ["Bi", "4e", 0, 0.707, 0.25], ["Bi", "8f", 0.1659, 0.0056, 0.5839]], "relaxed_in": "r²SCAN+rVV10", "starting_structure": "a calculated one from the Alexandria database"}, "ground_state": {"method": "r²SCAN+rVV10", "program": "dft", "energy_above_hull_meV_per_atom": 88, "magnetic_order": "none"}, "notes_on_the_results": {"notes": ["By Löwdin's projections, Bi1's p orbital along the axis of Vzz holds 0.90 electrons, and the two across it 1.24 each on average; Bi2's p orbital along the axis of Vzz holds 0.97 electrons, and the two across it 1.11 each on average. These counts move charge from anions to cations, so they compare only between sites with like neighbours, and to about 0.03 electron. In our tests such counts followed large changes of a gradient, but not always those of about 10%.", "At Ca and In, a coarser mesh of k-points may change the gradient by up to a quarter, or by 0.04 × 10²¹ V/m² where it is small."]}, "run_times": {"this_property": ["r²SCAN+rVV10 single point with electric field gradients, 2 runs (12 atoms, 800 eV cutoff): 50 s (288 k-points) and 2.2 min (576 k-points) on 16 vCPUs (Intel Xeon).", "r²SCAN+rVV10 single point (12 atoms, 288 k-points): 31 s on 16 vCPUs (Intel Xeon).", "Together these used 56 vCPU-minutes."]}}